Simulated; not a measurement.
{"formula": "H2SO4", "space_group": "C2/c", "property": "Bader charges", "method": {"name": "r²SCAN+rVV10, with Bader's analysis of the density", "program": "our DFT code", "known_error": "In our tests on over 100 crystals, our DFT code's and VASP's mean charges of an element differed by 0.01 e in the median, and by about 0.3 e at most, in perchlorates, where our DFT code's match a calculation with all the electrons."}, "notes": ["Sites are numbered by element in the order of the structure's list, and are given only where an element's atoms differ by 0.05 e or more.", "A Bader charge is not an oxidation state: in a salt it's usually smaller, and in an alloy it also counts how the atoms share the space.", "Our own script averages the atoms' charges, and gives any maximum of the density on a bond between two like atoms of a non-metal or metalloid to those atoms.", "The remaining notes are on the crystal's structure and ground state.", "In a crystal of molecules, the gap in r²SCAN+rVV10 was typically 35 to 45% narrower than by G₀W₀ in our tests."], "values": {"mean_charges_e": {"H": 0.68, "S": 4.07, "O": -1.36}, "charges_of_unlike_sites_e": {"O1": -1.32, "O2": -1.4}, "mean_basin_volumes_Å3": {"H": 1.4, "S": 3.5, "O": 16.5}}, "structure": {"cell": {"a": 8.152, "b": 4.539, "c": 8.455, "beta": 111.9}, "sites": [["H", "8f", 0.1262, 0.1499, 0.132], ["S", "4e", 0, 0.4355, 0.25], ["O", "8f", 0.0049, 0.2284, 0.1066], ["O", "8f", 0.1611, 0.4011, 0.8209]], "relaxed_in": "r²SCAN+rVV10", "starting_structure": "a calculated one from the Materials Project"}, "ground_state": {"method": "r²SCAN+rVV10", "program": "our DFT code", "energy_above_hull_meV_per_atom": 0, "magnetic_order": "none"}, "run_times": {"this_property": ["Our DFT code, r²SCAN+rVV10 single point with Bader charges (14 atoms, 256 k-points): 5 s on 16 vCPUs (AMD EPYC)."]}}